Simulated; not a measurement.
{"formula": "Si2H2S3", "space_group": "P-42_1c", "property": "relaxed structure and formation energy", "method": {"name": "r²SCAN+rVV10", "program": "dft", "known_error": "On molecular and organic crystals with hydrogen in our tests, none with a Hubbard U, it put 14 formation energies 0.1 eV per atom below their measured enthalpies, and made volumes 5% too small, on average. Its competing phases and elements may have used any of our builds. Put on one zero, their energies agreed within 0.13 meV per atom in nine of ten, but about one magnetic run in fifty ended in another state."}, "notes": ["A learned potential took the relaxation's first steps, and DFT finished it. No distortion of lower symmetry was looked for, except any that an order of spins or orbitals brings, so the crystal may be unstable against one.", "The hull is built from a list of measured and predicted phases of these elements, in the same method. Most of those were relaxed by a learned potential and then loosely by DFT, which in a few left the potential's cell as it was.", "The formation energy leaves out zero-point energy, which matters with so much hydrogen.", "The cohesive energy is relative to free atoms, and not to free molecules.", "A label such as S1 counts that element's sites, in the structure's order.", "In a crystal of molecules, the gap in r²SCAN+rVV10 was typically 35 to 45% narrower than by G₀W₀ in our tests."], "values": {"formation_energy_eV_per_atom": -0.508, "energy_above_hull_meV_per_atom": 0, "cohesive_energy_eV_per_atom": 3.87, "band_gap_eV": 3.58, "gap_is_direct": true, "least_direct_gap_eV": 3.58, "density_g_per_cm3": 2.0, "volume_Å3_per_atom": 18.29, "magnetic_order": "none", "dimensions_of_bonding": 0, "is_polar": false, "nearest_neighbours_Å": {"Si–H": 1.47, "Si–S": 2.14}, "neighbours": {"Si": "1 H at 1.47 Å and 3 S at 2.14 Å [SiHS₃ tetrahedron, angles 105 to 113°]", "H": "1 Si at 1.47 Å", "S1": "2 Si at 2.14 Å (103° apart)", "S2": "2 Si at 2.14 Å (102° apart)"}, "shortest_distances_of_other_pairs_Å": {"Si–Si": 3.33}, "lowest_mixture_of_other_formulas": [{"formula": "SiS2", "space_group": "P2_1/c", "share_of_atoms": 0.571, "formation_energy_eV_per_atom": -0.753, "structure_is_from": "the Materials Project"}, {"formula": "Si2H6S", "space_group": "Pbcn", "share_of_atoms": 0.429, "formation_energy_eV_per_atom": -0.135, "structure_is_from": "the Materials Project"}], "energy_above_that_mixture_meV_per_atom": -20}, "structure": {"cell": {"a": 7.661, "c": 8.725}, "sites": [["Si", "8e", 0.0664, 0.2083, 0.1341], ["H", "8e", 0.1112, 0.3593, 0.2312], ["S", "4c", 0, 0, 0.2862], ["S", "8e", 0.1503, 0.706, 0.9984]], "relaxed_in": "r²SCAN+rVV10", "before_relaxation": {"source": "a calculated one from the Materials Project", "space_group": "P-42_1c", "cell": {"a": 7.893, "c": 8.869}, "sites": [["Si", "8e", 0.0665, 0.2007, 0.1323], ["H", "8e", 0.1126, 0.3461, 0.2277], ["S", "4c", 0, 0, 0.2826], ["S", "8e", 0.143, 0.7141, 0.9991]]}}, "notes_on_the_results": {"notes": ["Through its 1 H and 3 S, Si shares corners with 3 Si (Si–S–Si 102 to 103°).", "The strongest bonds, judged by their lengths, form separate Si₄H₄S₆ groups, and the shortest contact between those is H–H at 2.75 Å. Between atoms other than H it is S–S at 3.62 Å.", "The formation energy is relative to diamond Si, H₂ molecules and orthorhombic S₈.", "The SiS₂ in the mixture lies 7 meV per atom below a measured form, which is in space group Ibam (COD 1010272).", "An estimate puts this formula's other structure higher. It rests on a stored DFT result in the DFT code's r²SCAN, shifted by a fit to the scale of the DFT code's r²SCAN+rVV10. Only the shift depends on a structure that a learned potential relaxed.", "No moments survive from a start with parallel spins.", "The band gap is direct, at Γ."]}, "run_times": {"relaxation_and_ground_state": ["r²SCAN+rVV10 single point (28 atoms, 3×3×3 k-mesh, spin-polarised): 10 s on 16 vCPUs (AMD EPYC).", "r²SCAN+rVV10 relaxation, 2 runs (28 atoms): 12 s (5×5×5 k-mesh, 2 steps) and 13 s (3×3×3 k-mesh, 8 steps) on 16 vCPUs (AMD EPYC).", "r²SCAN+rVV10 single point with band energies, 2 runs (28 atoms, 3×3×3 k-mesh): 7 s (bands at 6 k-points) and 11 s (bands at 29 k-points) on 16 vCPUs (AMD EPYC).", "Together these used 14 vCPU-minutes."]}}